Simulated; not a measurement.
{"formula": "Y2Rh3AuGe4", "space_group": "P-4m2", "property": "relaxed structure and formation energy", "method": {"name": "r²SCAN", "program": "dft", "known_error": "On alloys and other crystals with few anions or none in our tests, it missed measured formation enthalpies by 0.05 eV per atom and volumes by 1.5% on average. Its competing phases and elements may have used any of our builds. Put on one zero, their energies agreed within 0.13 meV per atom in nine of ten, but about one magnetic run in fifty ended in another state."}, "notes": ["A learned potential took the relaxation's first steps, and DFT finished it. No distortion of lower symmetry was looked for, except any that an order of spins or orbitals brings, so the crystal may be unstable against one.", "The values with spin–orbit coupling rest on a further run, with no atom moved and the spins started along c. All the others leave it out.", "The hull is built from a list of measured and predicted phases of these elements, in the same method. Most of those were relaxed by a learned potential and then loosely by DFT, which in a few left the potential's cell as it was.", "In our tests the cohesive energies of 22 transition metals missed by 0.4 eV per atom on average, and a compound carries its elements' errors in proportion.", "The states at the Fermi level are averaged over about 0.1 eV.", "A label such as Rh1 counts that element's sites, in the structure's order.", "The formation energy is relative to hcp Y (ferromagnetic in r²SCAN, unlike the real metal; the moments lower that metal by about 40 meV per Y atom), fcc Rh, fcc Au and diamond Ge.", "Our list of phases has no other structure of this formula, so none was compared."], "caution": "Some of these results are doubtful; see the notes after them.", "values": {"formation_energy_eV_per_atom": -0.783, "energy_above_hull_meV_per_atom": 82, "cohesive_energy_eV_per_atom": 5.13, "band_gap_eV": 0.0, "states_at_fermi_level_per_eV_per_atom": 0.52, "unenhanced_sommerfeld_coefficient_mJ_per_K2_per_mol_of_atoms": 1.23, "density_g_per_cm3": 8.96, "volume_Å3_per_atom": 18.04, "magnetic_order": "ferromagnetic", "kind_of_order_is_decided_in_this_method": false, "net_moment_μB_per_formula_unit": 0.17, "formation_energy_with_spin_orbit_eV_per_atom": -0.788, "band_gap_with_spin_orbit_eV": 0.0, "states_at_fermi_level_with_spin_orbit_per_eV_per_atom": 0.53, "dimensions_of_bonding": 3, "is_polar": false, "nearest_neighbours_Å": {"Rh–Ge": 2.38, "Au–Ge": 2.56, "Y–Rh": 3.21}, "neighbours": {"Y": "6 Rh (4 at 3.21 and 2 at 3.38 Å), 8 Ge (4 at 3.21 and 4 at 3.22 Å) and 2 Au at 3.38 Å", "Rh1": "4 Ge at 2.56 Å, 4 Au at 2.98 Å and 4 Y at 3.38 Å", "Rh2": "5 Ge (1 at 2.38 and 4 at 2.45 Å) and 4 Y at 3.21 Å", "Au": "4 Ge at 2.56 Å, 4 Rh at 2.98 Å and 4 Y at 3.38 Å", "Ge1 and Ge2": "4 Rh at 2.45 Å, 4 Ge at 2.98 Å and 4 Y at 3.22 Å", "Ge3": "3 Rh (1 at 2.38 and 2 at 2.56 Å), 2 Au at 2.56 Å and 4 Y at 3.21 Å"}, "shortest_distances_of_other_pairs_Å": {"Rh–Rh": 3.89}, "lowest_mixture_of_other_formulas": [{"formula": "YRh2Ge2", "space_group": "I4/mmm", "share_of_atoms": 0.5, "formation_energy_eV_per_atom": -0.955, "structure_is_from": "the Materials Project"}, {"formula": "YAuGe", "space_group": "P6_3mc", "share_of_atoms": 0.3, "formation_energy_eV_per_atom": -0.919, "structure_is_from": "the Materials Project"}, {"formula": "RhGe", "space_group": "Pnma", "share_of_atoms": 0.2, "formation_energy_eV_per_atom": -0.558, "structure_is_from": "the Materials Project"}], "energy_above_that_mixture_meV_per_atom": 82}, "structure": {"cell": {"a": 4.214, "c": 10.161}, "sites": [["Y", "2g", 0, 0.5, 0.26], ["Rh", "1a", 0, 0, 0], ["Rh", "2g", 0, 0.5, 0.6233], ["Au", "1b", 0.5, 0.5, 0], ["Ge", "1c", 0.5, 0.5, 0.5], ["Ge", "1d", 0, 0, 0.5], ["Ge", "2g", 0, 0.5, 0.8573]], "relaxed_in": "r²SCAN", "before_relaxation": {"source": "a calculated one from the Alexandria database", "space_group": "P-4m2", "cell": {"a": 4.248, "c": 10.24}, "sites": [["Y", "2g", 0, 0.5, 0.2616], ["Rh", "1a", 0, 0, 0], ["Rh", "2g", 0, 0.5, 0.6237], ["Au", "1b", 0.5, 0.5, 0], ["Ge", "1c", 0.5, 0.5, 0.5], ["Ge", "1d", 0, 0, 0.5], ["Ge", "2g", 0, 0.5, 0.8574]]}}, "notes_on_the_results": {"notes": ["Its moments are too faint for the states to be ranked, so the kind of order isn't decided.", "DFT often gives a metal weak moments that the real one lacks, so this one's may not be real."]}, "run_times": {"relaxation_and_ground_state": ["The learned potential PET-MAD, first guess at the structure, which DFT may not use (10 atoms): 17 s on 4 vCPUs (AMD EPYC).", "r²SCAN single point, 8 runs (10 atoms): from 22 s (64 k-points, spin-polarised) to 86 s (256 k-points, spin-polarised, light settings) on 4 vCPUs, summing to 6.4 min.", "r²SCAN single point, 4 runs (spin-polarised): from 19 s (20 atoms, 100 k-points, light settings) to 26 s (20 atoms, 128 k-points, light settings) on 16 vCPUs (AMD EPYC), summing to 95 s.", "r²SCAN relaxation, 2 runs (10 atoms, 200 k-points, spin-polarised, 5 steps): 22 s each on 16 vCPUs (AMD EPYC).", "r²SCAN single point with band energies (10 atoms, 486 k-points, bands at 126 k-points, spin-polarised): 30 s on 16 vCPUs (AMD EPYC).", "r²SCAN single point with density of states, 2 runs (10 atoms, 147 k-points, 1,176-point k-mesh for the density of states, spin-polarised): 22 s each on 16 vCPUs (AMD EPYC).", "r²SCAN+SOC single point with density of states (10 atoms, 147 k-points, 1,176-point k-mesh for the density of states): 36 s on 16 vCPUs (AMD EPYC).", "Together these used 93 vCPU-minutes."]}}